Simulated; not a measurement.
{"formula": "Fe3Pt", "space_group": "R-3m", "property": "relaxed structure and formation energy", "method": {"name": "r²SCAN", "program": "dft", "known_error": "On magnetic metals in our tests, it missed measured formation enthalpies by 0.08 eV per atom and volumes by 2% on average. Its competing phases and elements may have used any of our builds. Put on one zero, their energies agreed within 0.13 meV per atom in nine of ten, but about one magnetic run in fifty ended in another state."}, "notes": ["A learned potential took the relaxation's first steps, and DFT finished it. No distortion of lower symmetry was looked for, except any that an order of spins or orbitals brings, so the crystal may be unstable against one.", "The values with spin–orbit coupling rest on a further run, with no atom moved and the spins started along c. All the others leave it out.", "The hull is built from a list of measured and predicted phases of these elements, in the same method. Most of those were relaxed by a learned potential and then loosely by DFT, which in a few left the potential's cell as it was.", "In our tests the cohesive energies of 22 transition metals missed by 0.4 eV per atom on average, and a compound carries its elements' errors in proportion.", "The states at the Fermi level are averaged over about 0.1 eV.", "The formation energy is relative to ferromagnetic bcc Fe and fcc Pt.", "r²SCAN puts the magnetic metals Cr, Fe and Co too low in energy beside many of their compounds, so one that has been made can seem unstable, most of all where that element is among its competing phases. In our tests, the formation energies of CoSb, Co₂P, Zr₂Co, HfCo₂, FeGe, FeSi and Cr₃Si lay about 0.1 to 0.2 eV per atom above measured ones, but those of Pt's alloys with Cr or Fe (CrPt₃, FePt, FePt₃ and Fe₃Pt) lay about as far below.", "r²SCAN can give a metal moments that are too large, or that the real one lacks, and can choose the wrong order."], "caution": "Some of these results are doubtful; see the notes after them.", "structure": {"cell": {"a": 8.319, "c": 2.617}, "sites": [["Fe", "9d", 0.5, 0, 0.5], ["Pt", "3b", 0, 0, 0.5]], "relaxed_in": "r²SCAN", "before_relaxation": {"source": "a calculated one from the Alexandria database", "space_group": "R-3m", "cell": {"a": 8.367, "c": 2.61}, "sites": [["Fe", "9d", 0.5, 0, 0.5], ["Pt", "3b", 0, 0, 0.5]]}}, "values": {"formation_energy_eV_per_atom": -0.147, "energy_above_hull_meV_per_atom": 60, "cohesive_energy_eV_per_atom": 5.07, "band_gap_eV": 0.0, "states_at_fermi_level_per_eV_per_atom": 0.51, "unenhanced_sommerfeld_coefficient_mJ_per_K2_per_mol_of_atoms": 1.2, "density_g_per_cm3": 11.52, "volume_Å3_per_atom": 13.07, "magnetic_order": "ferromagnetic", "kind_of_order_is_decided_in_this_method": true, "net_moment_μB_per_formula_unit": 9.17, "formation_energy_with_spin_orbit_eV_per_atom": -0.145, "band_gap_with_spin_orbit_eV": 0.0, "states_at_fermi_level_with_spin_orbit_per_eV_per_atom": 0.53, "dimensions_of_bonding": 3, "is_polar": false, "nearest_neighbours_Å": {"Fe–Fe": 2.55, "Fe–Pt": 2.55}, "neighbours": {"Fe": "10 Fe (4 at 2.55, 2 at 2.62 and 4 at 2.97 Å) and 4 Pt (2 at 2.55 and 2 at 2.97 Å)", "Pt": "12 Fe (6 at 2.55 and 6 at 2.97 Å) and 2 Pt at 2.62 Å"}, "lowest_mixture_of_other_formulas": [{"formula": "Fe5Pt", "space_group": "Cmmm", "share_of_atoms": 0.75, "formation_energy_eV_per_atom": -0.16, "structure_is_from": "Alexandria"}, {"formula": "FePt", "space_group": "P4/mmm", "share_of_atoms": 0.25, "formation_energy_eV_per_atom": -0.341, "structure_is_from": "the Materials Project"}], "energy_above_that_mixture_meV_per_atom": 58}, "measured": ["Measured on Fe3Pt (Cu3Au type, Pm-3m): saturation moment per atom 2.24 μB (0 K, ordered state).", "Measured on Fe3Pt (Cu3Au (L1_2) type, ordered, Pm-3m): saturation moment per atom 2.2 μB (extrapolated to 0 K, magnetization).", "Measured on Fe3Pt (Pm-3m): volume 12.97 Å³/atom (diffraction).", "Measured on Fe3Pt (Pm-3m): volume 14.49 Å³/atom (diffraction)."], "notes_on_the_results": {"notes": ["The crystal lies 60 meV per atom above another structure of this formula, one from Alexandria in space group Pm-3n. That structure has a formation energy of −0.207 eV per atom and 13.2 Å³ per atom, and is listed with 8 atoms in its primitive cell. On its own mesh of k-points, that structure's gap is zero in r²SCAN.", "Another structure of this formula, a measured one (COD 1523353) in space group Pm-3m, lies 8 meV per atom below the crystal."]}, "run_times": {"relaxation_and_ground_state": ["The learned potential PET-OMat, first guess at the structure, which DFT may not use (4 atoms): 8 s on 4 vCPUs (Intel Xeon).", "r²SCAN single point, 5 runs: from 7 s (4 atoms, 1,024 k-points, light settings) to 20 s (8 atoms, 8×8×8 k-mesh, spin-polarised, light settings) on 4 vCPUs (Intel Xeon), summing to 52 s.", "r²SCAN single point, 7 runs (spin-polarised): from 8 s (8 atoms, 512 k-points, light settings) to 19 s (8 atoms, 850 k-points) on 16 vCPUs, summing to 97 s.", "r²SCAN relaxation (4 atoms, 896 k-points, spin-polarised, 6 steps): 18 s on 4 vCPUs (AMD EPYC).", "r²SCAN relaxation, 4 runs (spin-polarised): from 15 s (8 atoms, 392 k-points, 4 steps) to 37 s (8 atoms, 448 k-points, 13 steps) on 16 vCPUs (Intel Xeon), summing to 98 s.", "r²SCAN single point (4 atoms, 1,024 k-points, spin-polarised, light settings): 54 s on 4 vCPUs (Intel Xeon).", "r²SCAN single point with band energies (4 atoms, 4,394 k-points, bands at 476 k-points, spin-polarised): 20 s on 16 vCPUs (Intel Xeon).", "r²SCAN single point with density of states (4 atoms, 2,662 k-points, spin-polarised): 10 s on 16 vCPUs (Intel Xeon).", "r²SCAN+SOC single point with density of states (4 atoms, 2,662 k-points): 24 s on 16 vCPUs (Intel Xeon).", "Together these used 75 vCPU-minutes."]}}